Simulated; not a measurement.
{"material": "amorphous SiO₂/largely crystalline HfO₂ with an oxide layer of Sm, at 3.6×10¹⁴ cations/cm²", "family": "thinner and thicker dipole layers between amorphous silica and largely crystalline hafnia", "design": {"dopant": "Sm", "codopant": null, "share": 50, "cations": 4}, "added_cations_1e14_per_cm2": {"Sm": 3.63}, "method": "Learned potentials made this structure. NEP89 quenched the two films, and PET-MAD relaxed them, and then, with every mass set to 25 u, melted the middle of the stack at 5000 K, held it at 3200 K for 4.5 ps, cooled it to 1400 K in 9 ps and then to 100 K, and relaxed it. r²SCAN in our DFT code at 500 eV (PAW, Γ point, dipole correction) then relaxed it for up to 12 steps, towards 0.12 eV/Å. Atoms tagged 0 stayed where the potentials put them, and those tagged 2 moved as one body. The undoped stacks' and crystalline oxides' values were calculated beforehand in our DFT code, with the same PAW files. A threshold shift is the vacuum step of a blank, which is the same stack with a layer of HfO₂, less this stack's. The learned potential is poor for open 4f shells, so it melted Y in place of Sm, and only the DFT relaxation tells the two apart. There Sm is trivalent, with its 4f electrons held in the core, so their levels are left out of the gap. The blank's layer has as many cations as this one. What HSE06 adds to the blank is taken from a blank with eight. No cell was tested for whether bonds still join the silica to the hafnia.", "check_against_measurements": "At this dose the method failed its check. With La, Al and Y, mean shifts from the blank were 0.165 V off, where predicting no shift gives 0.166, though the three came out in the measured order. From the stack with no layer, which wasn't the check's zero, they were 0.05 V off. The measured values were interpolated or scaled from other doses, and the other elements and quantities are unchecked at this one. No measured shift was compared for Sm.", "limits": "There is no silicon channel, gate metal or fixed charge, and the layer was put at the interface by hand. The potentials have no explicit long-range electrostatics. PET-MAD's energies favour large dipoles more than r²SCAN's do, so it probably exaggerates differences between layers. The slab's free faces can set its gap. The melt's height is fixed by an assumed volume for each oxide, which the added thickness mostly repeats.", "note": "This is one small glass. Its step scatters from glass to glass by 0.6 to 1.2 V, depending on the layer, so only the mean of many is a prediction. A state's shares are as our DFT code divides it among the atoms, and another division would give other shares.", "caution": "Some of these results are doubtful; see the notes after them.", "zero_of_the_shifts": "The blank only adds HfO₂ to HfO₂, which should shift nothing, yet its vacuum step lies 0.21 ± 0.05 V from that of the stack with no layer, for an unknown cause. So the zero of these shifts is unsure by about that much, and those from the blank were mostly more negative than the measured ones.", "threshold_shift_of_all_cells_V": {"mean": -0.344, "standard_error": 0.074, "cells": 128, "mean_from_the_stack_with_no_layer": -0.13}, "r2SCAN": {"vacuum_step_hafnia_less_silica_eV": -1.64, "slab_gap_eV": 4.124, "highest_filled_state_shares": {"Si": 0.0, "O": 0.95, "Hf": 0.05, "Sm": 0.0}, "lowest_empty_state_shares": {"Si": 0.0, "O": 0.47, "Hf": 0.52, "Sm": 0.0}, "threshold_shift_V": -0.072, "largest_force_left_eV_per_angstrom": 0.079, "dopants": {"Sm": {"effective_coordination_number": 5.52, "oxygen_bond_angstrom": 2.346, "share_of_its_oxygens_on_Si": 0.25, "share_of_its_oxygens_on_Hf": 0.81}}, "Si_O_Si_bridges": 44, "oxygens_on_one_Si": 8, "O_O_bonds": 0}, "structure_from_the_learned_potentials": {"cell_angstrom": [10.5, 10.5, 29.0], "elements": "Si O Si O O O O Si Si Si O Si Si O O O O O Si O O O Si Si O O Si O O Si Si O Si O O O O O Si O O Si O O O O O Si Si O O O O Si Si O O O O O O Si Si O O O O Si O Si O O O Hf Hf O Hf Hf O Hf Hf O O O O O O O O O Hf Hf Hf O O O O O O O Hf Hf Hf Hf O O O O Hf O O O Hf O O Hf O O O O O Hf O O O O O Hf O O O O Hf O Hf Hf Hf Hf O O O O O Hf O Sm O O Sm O Sm O Sm O", "tags": "1111100100001101100111010101011000010011100001010010110000011100101110112221112112112111112221111212111212121111121222121121221211121111121112211111111111", "positions_angstrom": [[6.502, 6.826, 10.096], [9.067, 9.558, 13.0], [1.971, 4.168, 10.921], [2.73, 0.279, 12.315], [7.025, 0.298, 9.846], [4.228, 0.771, 6.36], [3.615, 0.023, 8.715], [10.128, 5.856, 10.368], [8.544, 1.323, 6.476], [1.654, 8.799, 6.98], [7.317, 7.693, 6.457], [6.32, 3.353, 6.512], [9.296, 5.528, 13.047], [7.276, 3.051, 10.338], [10.498, 6.438, 8.901], [6.755, 5.534, 11.089], [9.097, 4.682, 9.99], [3.289, 8.769, 6.811], [4.272, 9.977, 7.33], [6.99, 8.076, 10.925], [0.105, 1.192, 12.501], [0.639, 6.497, 15.502], [1.027, 1.058, 6.192], [5.865, 2.903, 9.553], [3.034, 5.487, 8.377], [5.2, 1.829, 10.6], [7.544, 6.204, 7.1], [9.441, 6.569, 11.718], [8.376, 9.32, 8.34], [3.947, 9.854, 12.799], [7.87, 4.372, 10.996], [3.107, 3.1, 7.486], [0.102, 6.146, 7.322], [7.594, 2.522, 5.928], [7.888, 10.376, 6.06], [5.546, 2.066, 14.439], [9.104, 5.886, 6.793], [1.35, 9.315, 8.522], [1.607, 1.316, 11.827], [9.492, 0.144, 10.517], [0.9, 5.322, 11.184], [2.081, 4.222, 8.022], [1.308, 1.248, 7.797], [0.946, 4.78, 7.014], [2.177, 1.953, 5.413], [2.02, 2.892, 11.878], [8.712, 1.345, 8.121], [6.284, 0.727, 11.197], [7.343, 9.203, 7.06], [6.665, 4.953, 6.52], [7.588, 1.011, 12.261], [1.139, 9.95, 5.933], [5.898, 6.764, 14.209], [4.068, 5.488, 9.635], [8.544, 0.18, 9.244], [5.803, 9.532, 7.452], [6.145, 2.661, 7.991], [0.892, 7.412, 6.672], [7.179, 6.339, 8.679], [8.523, 6.431, 14.117], [1.568, 3.647, 9.437], [9.214, 0.356, 12.125], [2.012, 0.276, 8.908], [4.918, 3.121, 5.675], [3.328, 5.067, 11.031], [10.025, 1.533, 5.831], [1.546, 0.901, 10.274], [1.199, 5.187, 14.772], [5.059, 4.26, 9.444], [3.613, 2.255, 6.186], [4.881, 6.86, 9.791], [0.129, 4.775, 13.609], [2.096, 9.684, 21.738], [9.102, 8.013, 22.868], [0.363, 5.576, 21.26], [0.103, 6.322, 19.292], [9.145, 2.682, 20.673], [0.246, 2.253, 15.138], [9.112, 4.587, 21.765], [7.2, 1.063, 14.743], [5.58, 7.925, 19.135], [7.353, 6.768, 22.996], [8.94, 1.94, 14.47], [7.335, 1.177, 20.499], [5.601, 1.621, 22.442], [2.001, 1.986, 14.316], [7.254, 8.996, 19.585], [6.154, 4.566, 16.889], [3.486, 0.298, 16.623], [5.815, 2.209, 18.717], [3.844, 0.286, 22.275], [7.345, 0.285, 22.286], [5.6, 8.022, 22.861], [3.666, 8.266, 12.716], [3.828, 3.635, 20.18], [5.573, 10.148, 18.014], [0.383, 1.022, 16.584], [3.855, 9.208, 23.578], [2.038, 6.073, 17.709], [9.103, 1.617, 22.458], [0.222, 0.475, 18.446], [3.728, 1.698, 15.182], [3.989, 1.288, 18.249], [3.863, 5.58, 21.258], [4.091, 6.17, 19.296], [2.102, 1.621, 22.44], [7.391, 6.436, 19.372], [2.092, 7.114, 21.061], [7.431, 3.322, 17.771], [4.019, 1.148, 20.433], [3.819, 2.871, 16.885], [5.832, 7.342, 17.246], [2.09, 2.647, 20.64], [5.613, 4.594, 21.755], [9.091, 7.138, 17.248], [0.342, 0.283, 22.285], [5.594, 7.113, 21.056], [3.853, 6.766, 22.999], [8.982, 1.985, 18.7], [0.348, 9.203, 23.587], [3.657, 7.282, 15.678], [7.343, 0.357, 18.593], [7.342, 9.206, 23.587], [2.048, 1.618, 18.827], [2.112, 4.591, 21.757], [0.353, 6.762, 23.005], [7.405, 3.734, 20.007], [7.368, 5.578, 21.258], [0.375, 3.674, 20.197], [3.702, 8.706, 18.848], [5.363, 10.161, 12.007], [5.602, 9.686, 21.726], [3.981, 6.709, 13.897], [0.735, 9.009, 18.892], [0.032, 5.692, 17.252], [8.957, 7.89, 19.099], [5.599, 2.716, 20.718], [2.099, 8.017, 22.867], [8.445, 4.237, 12.5], [8.858, 4.499, 17.001], [0.207, 1.124, 20.47], [9.106, 7.11, 21.06], [9.096, 9.68, 21.741], [2.134, 7.582, 19.049], [0.871, 4.049, 15.955], [7.376, 6.217, 16.097], [6.794, 9.602, 14.876], [9.017, 9.857, 18.146], [4.884, 9.094, 16.117], [2.725, 5.128, 14.258], [7.422, 8.166, 13.068], [7.314, 1.542, 16.726], [4.052, 5.282, 17.232], [4.134, 10.258, 14.337]]}, "structure_after_r2SCAN": {"cell_angstrom": [10.5, 10.5, 29.0], "elements": "Si O Si O O O O Si Si Si O Si Si O O O O O Si O O O Si Si O O Si O O Si Si O Si O O O O O Si O O Si O O O O O Si Si O O O O Si Si O O O O O O Si Si O O O O Si O Si O O O Hf Hf O Hf Hf O Hf Hf O O O O O O O O O Hf Hf Hf O O O O O O O Hf Hf Hf Hf O O O O Hf O O O Hf O O Hf O O O O O Hf O O O O O Hf O O O O Hf O Hf Hf Hf Hf O O O O O Hf O Sm O O Sm O Sm O Sm O", "tags": "1111100100001101100111010101011000010011100001010010110000011100101110112221112112112111112221111212111212121111121222121121221211121111121112211111111111", "positions_angstrom": [[6.497, 6.864, 10.074], [9.15, 9.648, 13.019], [1.98, 4.19, 10.921], [2.763, 0.353, 12.364], [7.043, 0.334, 9.878], [4.228, 0.771, 6.36], [3.615, 0.023, 8.715], [10.139, 5.891, 10.38], [8.544, 1.323, 6.476], [1.654, 8.799, 6.98], [7.317, 7.693, 6.457], [6.32, 3.353, 6.512], [9.344, 5.605, 13.065], [7.287, 3.121, 10.354], [10.498, 6.438, 8.901], [6.763, 5.611, 11.123], [9.088, 4.736, 10.014], [3.289, 8.769, 6.811], [4.272, 9.977, 7.33], [6.973, 8.145, 10.858], [0.143, 1.264, 12.462], [0.677, 6.648, 15.605], [1.027, 1.058, 6.192], [5.886, 2.943, 9.554], [3.034, 5.487, 8.377], [5.237, 1.884, 10.629], [7.544, 6.204, 7.1], [9.477, 6.639, 11.726], [8.376, 9.32, 8.34], [4.013, 10.01, 12.902], [7.872, 4.437, 11.03], [3.107, 3.1, 7.486], [0.102, 6.146, 7.322], [7.594, 2.522, 5.928], [7.888, 10.376, 6.06], [5.705, 2.223, 14.628], [9.104, 5.886, 6.793], [1.35, 9.315, 8.522], [1.639, 1.358, 11.817], [9.512, 0.149, 10.504], [0.892, 5.324, 11.203], [2.081, 4.222, 8.022], [1.308, 1.248, 7.797], [0.946, 4.78, 7.014], [2.177, 1.953, 5.413], [2.066, 2.923, 11.888], [8.712, 1.345, 8.121], [6.346, 0.813, 11.237], [7.343, 9.203, 7.06], [6.665, 4.953, 6.52], [7.674, 1.11, 12.263], [1.139, 9.95, 5.933], [5.937, 6.906, 14.39], [4.072, 5.512, 9.624], [8.544, 0.18, 9.244], [5.803, 9.532, 7.452], [6.145, 2.661, 7.991], [0.892, 7.412, 6.672], [7.179, 6.339, 8.679], [8.567, 6.503, 14.13], [1.571, 3.656, 9.442], [9.265, 0.427, 12.109], [2.012, 0.276, 8.908], [4.918, 3.121, 5.675], [3.331, 5.09, 11.013], [10.025, 1.533, 5.831], [1.586, 0.902, 10.282], [1.233, 5.345, 14.857], [5.086, 4.302, 9.431], [3.613, 2.255, 6.186], [4.877, 6.888, 9.776], [0.177, 4.908, 13.692], [2.257, 9.845, 21.935], [9.263, 8.174, 23.065], [0.524, 5.737, 21.457], [0.271, 6.477, 19.495], [9.308, 2.847, 20.884], [0.39, 2.396, 15.326], [9.273, 4.748, 21.962], [7.363, 1.229, 14.924], [5.7, 8.089, 19.331], [7.514, 6.929, 23.193], [9.11, 2.064, 14.589], [7.49, 1.326, 20.696], [5.761, 1.782, 22.64], [2.112, 2.127, 14.472], [7.393, 9.142, 19.77], [6.361, 4.651, 17.047], [3.64, 0.488, 16.776], [5.981, 2.347, 18.906], [4.004, 0.446, 22.472], [7.505, 0.446, 22.484], [5.761, 8.182, 23.059], [3.778, 8.409, 12.87], [3.994, 3.802, 20.363], [5.717, 10.276, 18.199], [0.528, 1.201, 16.796], [4.016, 9.368, 23.775], [2.153, 6.321, 17.857], [9.264, 1.778, 22.655], [0.353, 0.657, 18.659], [3.86, 1.871, 15.324], [4.127, 1.469, 18.41], [4.024, 5.74, 21.455], [4.197, 6.361, 19.511], [2.263, 1.782, 22.637], [7.556, 6.583, 19.567], [2.252, 7.275, 21.258], [7.613, 3.46, 17.98], [4.166, 1.319, 20.631], [3.965, 3.027, 17.042], [5.884, 7.412, 17.456], [2.256, 2.808, 20.841], [5.774, 4.754, 21.952], [9.27, 7.333, 17.455], [0.503, 0.444, 22.482], [5.754, 7.274, 21.253], [4.013, 6.927, 23.196], [9.157, 2.13, 18.912], [0.509, 9.364, 23.784], [3.703, 7.389, 15.799], [7.474, 0.501, 18.787], [7.503, 9.367, 23.784], [2.204, 1.802, 19.012], [2.273, 4.752, 21.954], [0.514, 6.923, 23.202], [7.563, 3.888, 20.211], [7.529, 5.738, 21.455], [0.536, 3.833, 20.406], [3.828, 8.904, 19.089], [5.44, 10.279, 12.114], [5.763, 9.847, 21.923], [4.034, 6.835, 14.023], [0.861, 9.186, 19.144], [0.192, 5.887, 17.417], [9.118, 8.063, 19.31], [5.757, 2.868, 20.914], [2.26, 8.177, 23.064], [8.487, 4.315, 12.524], [9.056, 4.638, 17.241], [0.383, 1.294, 20.68], [9.266, 7.271, 21.257], [9.257, 9.841, 21.938], [2.264, 7.763, 19.263], [0.983, 4.227, 16.074], [7.551, 6.366, 16.234], [6.917, 9.783, 14.99], [9.166, 10.025, 18.367], [5.009, 9.23, 16.22], [2.751, 5.283, 14.314], [7.439, 8.26, 13.049], [7.499, 1.683, 16.903], [4.209, 5.479, 17.371], [4.184, 10.475, 14.423]]}, "notes_on_the_results": {"known_limit": "Where our DFT code holds a lanthanide's 4f shell in the core, it uses pslibrary's PAW files with an added f projector. That projector was set by agreement with VASP, so a repeat in VASP isn't wholly independent. "}, "run_times": ["melt and quench of 2 cells with the learned potential PET-MAD, 64 runs (154 atoms): 2,962 to 6,970 s each on 4 vCPUs (AMD EPYC).", "r²SCAN relaxation in our DFT code, 128 runs (154 atoms): 125 to 928 s each on 16 vCPUs (AMD EPYC, Intel Xeon).", "HSE06 single point in our DFT code, 4 runs (154 atoms): 391 to 704 s each on 16 vCPUs (AMD EPYC, Intel Xeon)."]}